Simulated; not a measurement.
{"formula": "Ba2CdWO6", "space_group": "C2/m", "property": "electronic permittivity and Born charges", "method": {"name": "HSE06 perturbation theory, with the ions held, on the structure from r²SCAN", "program": "dft", "known_error": "In our tests of HSE06 on 19 crystals without moments, the electronic permittivity was typically 2% from the measured one, and at worst 35% too low."}, "notes": ["The indices and the reflectance, at normal incidence, hold well below the gap and above the vibrations, and the polarisability is by Clausius and Mossotti's relation. A single permittivity is a mean over directions, and the single index and the reflectance follow from the mean electronic permittivity. The principal indices are listed lowest first, and the birefringence is their spread.", "Tensors have x along a and y in the plane of a and b, and a Born tensor is that of the atom at its site's listed position, with a row for each direction of the field. An element's sites are numbered in the structure's order.", "The structure's stability wasn't tested in HSE06.", "The values leave out spin–orbit coupling.", "The remaining notes are on the crystal's structure and ground state.", "In a wide-gap oxide of Ti, V, Nb, Ta, Mo or W, the gap in r²SCAN is typically 0 to 15% below the measured edge of absorption, by our tests.", "With spin–orbit coupling a gap in r²SCAN is usually too narrow, so it needn't be nearer the real one than the gap without."], "structure": {"cell": {"a": 10.231, "b": 5.904, "c": 5.933, "beta": 125.37}, "sites": [["Ba", "4i", 0.25, 0, 0.7492], ["Cd", "2a", 0, 0, 0], ["W", "2d", 0, 0.5, 0.5], ["O", "4i", 0.2711, 0, 0.2352], ["O", "8j", 0.0184, 0.2701, 0.2903]], "relaxed_in": "r²SCAN", "starting_structure": "a calculated one, made by putting other elements into a structure from the Materials Project or the Crystallography Open Database and relaxing it with the learned potential PET-OMat"}, "values": {"electronic_permittivity": 4.23, "refractive_index": 2.06, "principal_refractive_indices": [2.054, 2.055, 2.061], "birefringence": 0.007, "reflectance_below_the_gap": 0.119, "electronic_polarisability_Å3_per_formula_unit": 18.1, "electronic_permittivity_tensor": [[4.23, 0, -0.01], [0, 4.22, 0], [-0.01, 0, 4.24]], "born_charges_e": [{"site": "Ba", "mean": 2.78, "tensor": [[2.77, 0, 0.02], [0, 2.77, 0], [-0.09, 0, 2.79]]}, {"site": "Cd", "mean": 3.1, "tensor": [[3.11, 0, -0.15], [0, 3.08, 0], [0.13, 0, 3.12]]}, {"site": "W", "mean": 7.31, "tensor": [[7.34, 0, -0.05], [0, 7.29, 0], [0.06, 0, 7.31]]}, {"site": "O1", "mean": -2.66, "tensor": [[-3.2, 0, -1.21], [0, -1.81, 0], [-1.23, 0, -2.97]]}, {"site": "O2", "mean": -2.66, "tensor": [[-2.39, 0.82, 0.64], [0.84, -3.07, -0.91], [0.61, -0.91, -2.52]]}]}, "ground_state": {"method": "r²SCAN", "program": "dft", "energy_above_hull_meV_per_atom": 0, "magnetic_order": "none"}, "run_times": {"this_property": ["HSE06 single point (10 atoms, 16 k-points): 11 s on 16 vCPUs (Intel Xeon).", "HSE06 DFPT permittivity and Born charges with their ground state (10 atoms, 16 k-points, 32-point k-mesh for the field's response in a reduced basis, 2×2×2 k-mesh for the exact exchange in that response): 30 min on 16 vCPUs (AMD EPYC).", "Together these used 8.0 vCPU-hours."]}}